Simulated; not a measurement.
{"formula": "HfZrO4", "space_group": "P2_1", "property": "a dopant's or impurity's charge states, levels and formation energy", "of": {"defect": "Sr on Zr's site"}, "series": ["Guests on Zr's site in HfZrO4 (P2_1)", "Sr on Zr's site in different crystals"], "results": {"r²SCAN": {"method": {"name": "r²SCAN supercell at one k-point, searched from several starting structures in PBEsol, corrected for its size, and set against HSE06's band edges, with the energies of the states that are stable or nearly so from a larger supercell of 192 atoms", "program": "VASP 6.6.1 for the supercells and the alignment of the band edges, and our DFT code for the host's permittivities, gap in HSE06 and competing phases, with our own scripts for the search, the relaxations and the size correction", "known_error": "As it's run here, against 16 measured levels of s and p elements on a site (12 in Si or Ge), this method was 0.09 eV off on average, or 7% of the gap (34% at worst), where guessing mid-gap is 31% off. That passed our mark. It gave no value for 2 more. The tests of the method as it's run here weren't blind: the calculation, and our rules for which values count, were refined after results on those cases had been seen, though nothing was fitted to them. Localised holes have come out as much as 0.8 eV too deep, which for Zn in Ga₂O₃ was 108% of the measured depth. Formation energies were checked only for 8 interstitial 3d metals in Si, and were 0.43 eV (16%) from measured ones on average, and mostly too low.", "formation_energies": "They are VASP's, all raised by 0.10 eV, which is our DFT code's difference from it on single points at a charge of −2, each with its own elements. That is because VASP's PAW files here are lighter."}, "values": {"host_band_gap_in_HSE06_eV": 5.71, "stable_charges": [2, 0, -1, -2], "transition_levels": [{"charges": "+2/0", "above_valence_band_eV": 0.61, "below_conduction_band_eV": 5.09}, {"charges": "0/-1", "above_valence_band_eV": null, "below_conduction_band_eV": null}, {"charges": "-1/-2", "rests_on": "the carrier's orbital in the distorted cell without it, which avoids self-interaction", "above_valence_band_eV": 1.23, "below_conduction_band_eV": 4.48, "kind": "hole localised at the defect"}], "formation_energy_with_fermi_level_at_valence_band_top_eV": {"+2": 3.22, "0": 4.45, "-1": 5.19, "-2": 6.42}, "formation_energy_with_fermi_level_in_mid_gap_eV": 0.71, "growth_for_these_energies": {"favours_the_defect": "most", "chemical_potentials_from_elements_at_0_K_eV": {"Sr": -5.72, "Zr": -9.04}, "in_equilibrium_with": ["the phases into which the crystal would decompose, in its place", "O₂ gas at 1000 K and 1 bar", "solid SrHfO₃ from the Materials Project", "solid ZrO₂ from the Materials Project", "solid HfO₂ from the Materials Project"]}, "unpaired_electrons": {"+2": 0, "0": 0, "-1": 1, "-2": 0}, "capture_of_a_carrier": {"charge_before": -1, "captures": "electron", "zero_phonon_line_eV": 4.48, "relaxation_energy_eV": 1.37, "mean_phonon_energy_meV": 66, "huang_rhys_factor": 20.7, "classical_barrier_to_nonradiative_capture_eV": 1.77, "emission_peak_if_radiative_eV": 3.11, "emission_width_at_300_K_eV": 0.76}, "further_charges_may_be_stable": true}, "bader_charges": {"method": "Bader's partition of r²SCAN's density in our DFT code, on VASP's structures and spins, in units of e. They are usually much smaller than formal charges.", "by_the_cell's_charge": {"+2": {"guest": 1.62, "atom_that_it_replaces": 2.69, "nearest_neighbours": [{"element": "O", "count": 8, "mean_charge": -1.12, "in_the_perfect_crystal": -1.36}]}, "0": {"guest": 1.59, "atom_that_it_replaces": 2.69, "nearest_neighbours": [{"element": "O", "count": 7, "mean_charge": -1.27, "in_the_perfect_crystal": -1.36}]}, "−2": {"guest": 1.58, "atom_that_it_replaces": 2.69, "nearest_neighbours": [{"element": "O", "count": 7, "mean_charge": -1.35, "in_the_perfect_crystal": -1.36}]}}}, "second_code": {"method": "Our DFT code repeated the stable states in r²SCAN as single points on VASP's structures and spins, with its own PAW files and its own energies of the elements. It then searched each for a lower electronic state, with the spin free and the atoms held. The structures, the band edges, any change in a larger supercell and any hydrogen-like estimate are taken from the first calculation, so those aren't checked. For a localised carrier only the closed shell at its structure was repeated, since its energy is taken from that.", "levels_above_valence_band": {"(+2/0)": {"VASP_eV": 0.61, "dft_eV": 0.66, "difference_as_percent_of_the_gap": 0.7}, "(−1/−2)": {"VASP_eV": 1.23, "dft_eV": 1.24, "difference_as_percent_of_the_gap": 0.2}}, "formation_energy_from_the_elements_in_mid_gap": {"VASP_eV": 3.94, "dft_eV": 4.04, "difference_as_percent": 2.6}, "search_by_charge": {"+2": "It found no state more than 0.05 eV lower.", "0": "It found no state more than 0.05 eV lower.", "−2": "It found no state more than 0.05 eV lower."}}}, "HSE06": {"method": {"name": "HSE06 supercell at one k-point, with the atoms relaxed from where r²SCAN left them after a search in PBEsol, and corrected for its size, with r²SCAN's changes of energy in a larger supercell of 192 atoms", "program": "Our DFT code, after the semilocal runs in VASP 6.6.1, with our own scripts for the search, the relaxations and the size correction", "known_error": "As it's run here, against 18 measured levels of s and p elements on a site (13 in Si or Ge), this method was 0.08 eV off on average, or 9% of the gap (36% at worst), and mostly too high, where guessing mid-gap is 32% off. That passed our mark. The tests of the method as it's run here weren't blind: the calculation, and our rules for which values count, were refined after results on those cases had been seen, though nothing was fitted to them. It usually binds a localised hole less deeply than the study in r²SCAN does."}, "values": {"host_band_gap_eV": 5.74, "stable_charges": [2, 0, -2], "transition_levels": [{"charges": "+2/0", "above_valence_band_eV": 0.74, "below_conduction_band_eV": 5.0}, {"charges": "0/-2", "above_valence_band_eV": 1.12, "below_conduction_band_eV": 4.62}], "further_charges_may_be_stable": true}}, "DD-RSH-CAM": {"method": {"name": "DD-RSH-CAM supercell at one k-point, with the atoms relaxed from where r²SCAN left them after a search in PBEsol, and corrected for its size, with r²SCAN's changes of energy in a larger supercell of 192 atoms", "program": "Our DFT code, after the semilocal runs in VASP 6.6.1, with our own scripts for the search, the relaxations and the size correction", "known_error": "As it's run here, against 16 measured levels of s and p elements on a site (13 in Si or Ge), this method was 0.10 eV off on average, or 10% of the gap (42% at worst), and mostly too high, where guessing mid-gap is 31% off. That passed our mark. It gave no value for 2 more. The tests of the method as it's run here weren't blind: the calculation, and our rules for which values count, were refined after results on those cases had been seen, though nothing was fitted to them. Localised holes have come out over 1 eV too deep, which for Li in MgO is over 150% of the measured depth."}, "values": {"host_band_gap_eV": 6.72, "stable_charges": [0, -2], "further_charges_may_be_stable": true, "transition_levels": [{"charges": "0/-2", "above_valence_band_eV": 1.83, "below_conduction_band_eV": 4.89}]}}}, "formation_energy_from_the_elements_in_mid_gap": {"about": "The guest comes from its element at 0 K, and any atom that it replaces returns to its own, so no compound limits their chemical potentials. The Fermi level is in the middle of HSE06's gap, and each method has its own lowest charge there. The elements have r²SCAN's structures and magnetic orders in each method, but for weak moments and moves worth under 0.05 eV, and any change that r²SCAN found in a larger supercell is added in each. Unless it's noted otherwise, the r²SCAN and rev-vdW-DF2 values are VASP's, shifted by our DFT code's difference from it on single points in r²SCAN. The HSE06 value comes from the same code and supercells as its levels, with no dispersion forces. The rev-vdW-DF2 value comes from single points in VASP on r²SCAN's structures and spins, at each charge within 0.5 eV of the lowest in r²SCAN. HSE06's and rev-vdW-DF2's formation energies haven't been checked against measurements. HSE06's value rests on elemental Zr, and a hybrid is poorly suited to a metal with partly filled d bands.", "r²SCAN": {"program": "VASP, shifted towards our DFT code", "charge": -2, "energy_eV": 4.04}, "HSE06": {"program": "our DFT code", "charge": -2, "by_charge_with_fermi_level_at_valence_band_top_eV": {"+2": 6.22, "0": 7.7, "−2": 9.93}}, "rev-vdW-DF2": {"program": "VASP, shifted towards our DFT code", "charge": -2, "energy_eV": 3.64}}, "explaining_quantities": {"about": "These are for the first supercell, and the charges that came out stable, except those whose energy is only an estimate. Each functional relaxes from the last one's structure, and stops once it's predicted to gain under 8 meV more (16 in r²SCAN, after its first step), so distances may be a few hundredths of an Å off its own minimum, or still the last one's. One k-point can split bonds that should be equal, by as much as 6% for a soft centre in a narrow gap, and so a splitting of that size doesn't show a real distortion. A guest's move off its site may be false too. Orbitals are Kohn–Sham ones at the supercell's one k-point, which misses the band edges, and count from that functional's own valence-band top with no correction for the cell's charge, so they aren't transition levels. The nearest atoms needn't all be bonded.", "host_band_edges_on_r²SCAN's_structure_with_the_mean_potentials_aligned": {"r²SCAN": {"valence_band_top_eV": 0.0, "conduction_band_bottom_eV": 4.57}, "HSE06": {"valence_band_top_eV": -0.73, "conduction_band_bottom_eV": 4.98}}, "host_static_permittivity_in_r²SCAN_principal_values": [20.5, 24.6, 25.8], "r²SCAN": {"moments_and_shares": "within VASP's atomic spheres", "nearest_atoms_of_the_replaced_atom_Å": {"O": [2.04, 2.14, 2.14, 2.15, 2.17, 2.27, 2.27]}, "by_charge": {"+2": {"nearest_atoms_Å": {"O": [2.38, 2.41, 2.42, 2.42, 2.45, 2.53, 2.6, 2.66]}, "guest_off_its_site_Å": 0.55, "largest_move_of_a_host_atom_Å": 1.01, "the_cell's_moment_μB": 0, "highest_filled_orbital": {"eV": -0.1, "percent_on_the_guest": 0}, "lowest_empty_orbital": {"eV": 3.53, "percent_on_the_guest": 5}}, "0": {"no_atom_moved_in_this_functional": true, "nearest_atoms_Å": {"O": [2.39, 2.41, 2.42, 2.42, 2.51]}, "guest_off_its_site_Å": 0.06, "largest_move_of_a_host_atom_Å": 0.75, "the_cell's_moment_μB": 0, "highest_filled_orbital": {"eV": -0.05, "percent_on_the_guest": 0}, "lowest_empty_orbital": {"eV": 3.36, "percent_on_the_guest": 2}}, "-1": {"nearest_atoms_Å": {"O": [2.33, 2.4, 2.42, 2.44, 2.46, 2.46]}, "guest_off_its_site_Å": 0.13, "largest_move_of_a_host_atom_Å": 0.44, "percent_of_the_trapped_carrier_on_the_guest": 6}, "-2": {"no_atom_moved_in_this_functional": true, "nearest_atoms_Å": {"O": [2.25, 2.41, 2.43, 2.44, 2.46, 2.46]}, "guest_off_its_site_Å": 0.09, "largest_move_of_a_host_atom_Å": 0.33, "the_cell's_moment_μB": 0, "highest_filled_orbital": {"eV": 0.04, "percent_on_the_guest": 1}, "lowest_empty_orbital": {"eV": 4.63, "percent_on_the_guest": 0}}}}, "HSE06": {"moments_and_shares": "Hirshfeld's and Voronoi's, in our DFT code", "nearest_atoms_of_the_replaced_atom_Å": {"O": [2.04, 2.13, 2.14, 2.15, 2.16, 2.25, 2.26]}, "by_charge": {"+2": {"nearest_atoms_Å": {"O": [2.39, 2.41, 2.42, 2.45, 2.54, 2.59, 2.65]}, "guest_off_its_site_Å": 0.55, "largest_move_of_a_host_atom_Å": 1.03, "the_cell's_moment_μB": 0, "highest_filled_orbital": {"eV": -0.08, "percent_on_the_guest": 0}, "lowest_empty_orbital": {"eV": 5.45, "percent_on_the_guest": 0}}, "0": {"nearest_atoms_Å": {"O": [2.38, 2.41, 2.41, 2.42, 2.51]}, "guest_off_its_site_Å": 0.06, "largest_move_of_a_host_atom_Å": 0.78, "the_cell's_moment_μB": 0, "highest_filled_orbital": {"eV": -0.06, "percent_on_the_guest": 0}, "lowest_empty_orbital": {"eV": 5.2, "percent_on_the_guest": 1}}, "-2": {"nearest_atoms_Å": {"O": [2.26, 2.4, 2.42, 2.44, 2.45, 2.46]}, "guest_off_its_site_Å": 0.09, "largest_move_of_a_host_atom_Å": 0.34, "the_cell's_moment_μB": 0, "highest_filled_orbital": {"eV": -0.01, "percent_on_the_guest": 1}, "lowest_empty_orbital": {"eV": 5.81, "percent_on_the_guest": 0}}}}, "DD-RSH-CAM": {"moments_and_shares": "Hirshfeld's and Voronoi's, in our DFT code", "nearest_atoms_of_the_replaced_atom_Å": {"O": [2.03, 2.12, 2.12, 2.13, 2.16, 2.25, 2.29]}, "by_charge": {"+2": {"is_settled": false, "nearest_atoms_Å": {"O": [2.4, 2.42, 2.46, 2.57, 2.58, 2.63]}, "guest_off_its_site_Å": 0.53, "largest_move_of_a_host_atom_Å": 1.05, "the_cell's_moment_μB": 0, "highest_filled_orbital": {"eV": -0.09, "percent_on_the_guest": 0}, "lowest_empty_orbital": {"eV": 6.54, "percent_on_the_guest": 0}}, "0": {"nearest_atoms_Å": {"O": [2.39, 2.39, 2.41, 2.42, 2.52]}, "guest_off_its_site_Å": 0.07, "largest_move_of_a_host_atom_Å": 0.82, "the_cell's_moment_μB": 0, "highest_filled_orbital": {"eV": -0.06, "percent_on_the_guest": 0}, "lowest_empty_orbital": {"eV": 6.37, "percent_on_the_guest": 1}}, "-2": {"nearest_atoms_Å": {"O": [2.26, 2.33, 2.41, 2.41, 2.44, 2.46, 2.47]}, "guest_off_its_site_Å": 0.1, "largest_move_of_a_host_atom_Å": 0.34, "the_cell's_moment_μB": 0, "highest_filled_orbital": {"eV": 0.01, "percent_on_the_guest": 1}, "lowest_empty_orbital": {"eV": 6.8, "percent_on_the_guest": 0}}}}}, "structure": {"host": {"relaxed_in": "r²SCAN", "relaxed_by": "our DFT code", "cell": {"a": 5.051, "b": 5.078, "c": 5.266, "beta": 90.03}, "sites": [["Hf", "2a", 0.2324, 0, 0.032], ["Zr", "2a", 0.234, 0.501, 0.4687], ["O", "2a", 0.0368, 0.2497, 0.7328], ["O", "2a", 0.0386, 0.7501, 0.7708], ["O", "2a", 0.428, 0.1385, 0.3663], ["O", "2a", 0.4337, 0.6431, 0.1328]], "starting_structure": "an ordered model of a disordered alloy, made by putting other elements into a structure from the Materials Project or the Crystallography Open Database and relaxing it with the learned potential PET-OMat"}, "defect_in_r²SCAN": {"supercell_vectors_Å": [[-0.005, 0.0, 10.532], [10.099, 0.0, 5.265], [-0.002, 10.155, 5.266]], "the_16_nearest_atoms_from_the_guest_by_charge_Å": {"+2": [["O", -1.5, -1.38, 1.23], ["O", -1.89, -0.52, -1.39], ["O", 0.59, -2.13, -1.0], ["O", 0.7, 0.79, -2.18], ["O", -1.51, 1.34, 1.38], ["O", 2.19, 0.81, 0.96], ["O", -1.91, 1.01, -1.44], ["O", 1.13, -1.8, 1.6], ["O", 0.48, 0.76, 3.08], ["O", 0.57, 3.19, -0.91], ["Hf", 2.08, -0.38, 2.72], ["Zr", 2.3, -2.62, -0.02], ["Zr", 2.35, 2.69, -0.12], ["Hf", -2.76, -0.03, 2.33], ["Hf", -0.34, 2.44, -2.7], ["Hf", -0.49, -2.6, 2.62]], "0": [["O", 1.63, 0.98, 1.33], ["O", -1.12, -1.33, 1.54], ["O", 1.08, 0.9, -1.94], ["O", -1.5, -1.34, -1.33], ["O", 0.99, -2.11, -0.64], ["O", -1.56, 1.4, -1.22], ["O", -1.19, 1.43, 1.68], ["O", 1.66, -1.71, 2.03], ["O", 1.18, 0.98, 2.77], ["Hf", -0.07, -2.56, -2.31], ["Zr", -2.37, -2.51, 0.32], ["Hf", -0.05, 2.58, -2.33], ["O", 0.96, 3.29, -0.58], ["Zr", -2.39, 2.56, 0.29], ["Hf", -2.37, 0.02, 2.62], ["Hf", -2.39, 0.03, -2.62]], "-1": [["O", 2.05, 0.72, 0.8], ["O", -1.21, -1.35, 1.46], ["O", 1.02, 0.87, -1.98], ["O", 0.91, -2.15, -0.67], ["O", -1.21, 1.37, 1.62], ["O", -1.54, -1.33, -1.38], ["O", -1.59, 1.37, -1.28], ["O", 1.54, -1.76, 1.99], ["O", 0.88, 3.25, -0.62], ["Hf", -0.12, -2.56, -2.37], ["Hf", -0.12, 2.54, -2.4], ["Zr", -2.45, -2.51, 0.25], ["O", 0.89, 0.72, 3.32], ["Zr", -2.43, 2.54, 0.24], ["Hf", -2.46, 0.0, 2.56], ["O", -3.43, 0.7, 0.77]], "-2": [["O", 1.91, 0.83, 0.87], ["O", -1.18, -1.35, 1.48], ["O", 1.06, 0.91, -1.97], ["O", 0.94, -2.14, -0.66], ["O", -1.55, 1.4, -1.27], ["O", -1.18, 1.38, 1.65], ["O", -1.52, -1.34, -1.39], ["O", 1.58, -1.73, 2.01], ["Hf", -0.08, -2.55, -2.36], ["O", 0.94, 3.3, -0.61], ["Hf", -0.07, 2.57, -2.36], ["Zr", -2.42, -2.51, 0.27], ["Zr", -2.39, 2.55, 0.26], ["Hf", -2.43, 0.01, 2.59], ["O", -3.4, 0.71, 0.8], ["Hf", -2.38, 0.04, -2.69]]}}}, "notes": {"on all the methods": ["Charges from +2 to −2 were calculated, in a supercell of 96 atoms whose images lie 10.5 Å apart. There, at one mean-value k-point, away from Γ, VASP relaxed 115 defect structures with PBEsol, and then, with r²SCAN, the best at each charge that the defect held. A relaxation stops, often at its first step in the second functional, once it is predicted to gain under 4 meV more in the first or 8 meV in the second (16 after its first step), and that gain is counted. One that runs out of steps may have up to 50 meV left. The size correction (after Kumagai and Oba) uses a static permittivity of 20 to 26 by axis. Of the structures in PBEsol, 44 began from random distortions, at charges of +2, +1, 0, −1 and −2, and 32 of these came to no usable end. Where PBEsol left other forms near the best there, the lowest few were relaxed in r²SCAN too. Last, at 0, 16 in PBEsol began with two of the host's O atoms joined, which led to a lower state at a charge of 0. That stage, with its finds carried to nearby charges, lowered the first supercell's own state by 0.42 eV at 0.", "At a charge of +1 and 0 at least one starting structure didn't settle, or moved atoms too far out for this cell, and is left out.", "This Sr has no valence electron left to give once the defect's charge is −2, so at 0 and +2 the further holes are on the host's atoms.", "Only the nearest neighbours are listed, so longer bonds may be left out.", "Every value leaves out spin–orbit coupling, which in r²SCAN narrows the host's gap by 0.03 eV (1%).", "The host was relaxed with its symmetry kept. On a coarser k-mesh that both codes took, VASP's gap with the supercell's PAW files differs from our DFT code's in HSE06 by −0.027 eV (−0.5%), and in DD-RSH-CAM by −0.045 eV (−0.7%). The conduction-band bottom is set by our DFT code's gap, so depths below it from VASP's cells would change by as much against VASP's own.", "DD-RSH-CAM's share of exact exchange comes from the electronic permittivity in r²SCAN, and wasn't made self-consistent. Fitted to the screening in the random-phase approximation on r²SCAN's bands, its inverse range is 1.51 Å⁻¹.", "The search can still miss a lower structure. In 91 settled defects of a random sample, twelve further random starting structures at each charge that they held lowered the least energy at some Fermi level by over 0.1 eV in 11, in r²SCAN's first supercell. The median of those falls was 0.4 eV (17% of the gap), and the largest 1.9 eV. Counting unstable charges too, 27 of 424 states fell by over 0.1 eV. This record's values include no such further random structures.", "At a charge of 0, the search's last stage replaced its earlier state, for a gain of under 0.5 eV. That earlier state could still be the lower in a larger supercell or a hybrid.", "To scale any error here, 0.1 eV is 1.8% of this crystal's gap in HSE06. The tests and other runs of ours that the methods' notes cite mostly used earlier builds of the programs."], "on r²SCAN": ["Aligned by the mean electrostatic potential, HSE06's valence-band top lies 0.73 eV below r²SCAN's, and its conduction-band bottom 0.41 eV above r²SCAN's, whose gap is 4.57 eV with the supercell's settings. Unless it is said below, a deep level stays put while those edges move, so its depth changes by that edge's shift.", "With r²SCAN, VASP also relaxed the states that are stable or nearly so in a larger supercell, of 192 atoms whose images lie 14.3 Å apart, and corrected them likewise. That changed their energies by +0.07 eV at +2, +0.03 eV at +1, −0.02 eV at 0, −0.03 eV at −1, −0.01 eV at −1 with the hole trapped and −0.06 eV at −2. The results include those changes, while the structures and the relaxation that follows a capture are the first cell's. Any other charge takes the change of the nearest one that was repeated without a trapped carrier. Counting from the valence-band top, the first cell alone gave (+2/0) at 0.66 eV; (0/−1) unsettled at 0.73 eV; (−1/−2) at 1.28 eV.", "The level (+2/0) takes more than one electron at once (negative U), and there the charge +1 lies 0.11 eV higher. The level (0/−1) isn't settled, since if the localised hole comes out too deep, it comes out too near the valence band. The crossing (0/−2) doesn't depend on that, and lies 0.98 eV above the valence-band top. At the level (−1/−2) the hole is localised on a pair of O that were 2.41 Å apart. Its energy is taken from the orbital that it empties, in the distorted cell with that orbital filled, since r²SCAN would spread it out, and moves with the valence-band top from r²SCAN to HSE06.", "At a charge of −2, it has 7 O at 2.25 to 2.46 Å, where Zr had 7 O at 2.04 to 2.26 Å. At a charge of +2, it has 8 O at 2.38 to 2.66 Å, where Zr had 7 O at 2.04 to 2.26 Å, and lies 0.6 Å off the site, and 2 O atoms have moved 0.8 to 1.0 Å off their sites, and two O have formed a bond of 1.49 Å. At a charge of −1 the defect has the localised hole. It is shared by two O, which close from 2.41 to 2.12 Å and hold 51% and 26% of its orbital.", "These energies put the crystal 19 meV per atom above its competing phases of other formulas, which is within the functional's error, so it is taken as level with them, which narrows the chemical potentials' range or fixes them.", "At a charge of −1 the defect can capture an electron from the conduction-band bottom, which frees 4.48 eV. The atoms then move, by 2.8 amu^½ Å in mass-weighted distance, and give 1.37 eV to phonons, so the emission peaks at 3.11 eV. Of that relaxation, 0.28 eV is the correction for the cell's size, mostly for the ions' polarisation beyond it. The motion and its forces are only those within the cell. By the forces that set off that motion, the phonons' mean energy is 66 meV, and so the Huang–Rhys factor is 21. That makes the band 0.71 eV wide at half its height in the cold, and 0.76 eV at 300 K. The two states' parabolas cross 1.8 eV up, which is the classical barrier to capture without light. Any error in HSE06's gap passes into these energies. Stiff modes rule the phonons' mean energy, so the Huang–Rhys factor is a lower bound. The electron is taken from its band's edge, though by this method it first traps itself in this crystal, by 0.38 eV, which would lower the zero-phonon line by as much. In our tests of an earlier version of this method in GaN, emission peaks were 0.15 to 0.9 eV too low, or 4 to 26% of its gap.", "By this method a hole also traps itself in the perfect crystal, by 0.58 eV, so no more than the rest of its depth binds it to the defect.", "These numbers aren't settled, and are only for information. Counted from the valence-band top, the runs put the level (0/−1) at 0.74 eV.", "O₂ is taken as no richer than at 1000 K and 1 bar, and all else is at 0 K. With the Fermi level less than 2.50 eV below the conduction-band bottom its energy is below zero, so it would form until it had pushed the Fermi level back.", "The level (+2/0) lies inside r²SCAN's own valence band, and would leave the gap if it moved with that edge to HSE06's. By this method, the last hole at a charge of +2 is bound hardly more deeply, if at all, than one that traps itself in the perfect crystal, which gains 0.58 eV with its self-interaction avoided. So it may belong or pass to the host, and that charge may not be stable. The charge −1 is stable by only 0.25 eV, which is within this method's error, so it may not be stable at all. HSE06 often makes so wide a gap too narrow, by a few tenths of an eV or, in the widest, by over 2 eV, so levels may lie further from one edge or both than is given, and one just inside the true gap may be missed. The edges' error also passes into the formation energies of charged states, and of those with a shallow or localised carrier.", "The search didn't go past a charge of +2, at which two O are bonded to each other. Such a state can often take a further hole, so a higher charge may be stable.", "At a charge of +2, some of the holes are in a bond between the host's own O atoms. In r²SCAN the lowest such bond that we found in the perfect crystal, calculated likewise, has its own level (+2/0) 0.51 eV above the valence-band top. To move two of the defect's holes into one far away would cost 0.21 eV at +2. The perfect crystal wasn't tried with several such bonds, which may attract each other, so a level at which a second one forms may still be the host's.", "The chemical potentials rest on energies at 0 K in r²SCAN, by our DFT code, of the elements, the host and any competing phases, each relaxed within its symmetry and searched for lower magnetic states in small cells. Those phases were picked from lists of known and predicted crystals by earlier calculations and learned potentials' estimates, so one may have been missed. Unmeasured cells that seem to be only the host with a little of the guest weren't counted.", "Between the charges +2 and 0 this Sr's Bader charge changes by only 0.03 e, so the carriers that make that difference probably lie mostly on the host's atoms.", "Between the charges 0 and −2 this Sr's Bader charge changes by only 0.01 e, so the carriers that make that difference probably lie mostly on the host's atoms."], "on HSE06": ["Our DFT code then relaxed the perfect cell and six of the defect's structures in HSE06, on the same lattice. The perfect cell's atoms moved by up to 0.02 Å, which gained 0.13 eV, and the defect's structures were given the same moves beforehand. The valence-band top and the gap of 5.74 eV are HSE06's by our DFT code for the crystal's own cell, whose atoms were relaxed likewise, but on a k-mesh and with its symmetry kept. That widened the gap by 0.03 eV.", "At each structure's end our DFT code searched for a lower electronic state, with the net spin free. The atoms were held in that search, so it can miss a state that is lower only once they have moved. For the states that count it found none more than 0.03 eV lower.", "With r²SCAN, VASP also relaxed the states that are stable or nearly so in a larger supercell, of 192 atoms whose images lie 14.3 Å apart, and corrected them likewise. That changed their energies by +0.07 eV at +2, +0.03 eV at +1, −0.02 eV at 0, −0.01 eV at −1 and −0.06 eV at −2. HSE06 wasn't run in that cell, and its energies at those charges are given the same changes. Any other charge takes the change of the nearest one that was repeated without a trapped carrier. Where its own hole is spread and not trapped, that state takes the change of the one without it.", "As the Fermi level rises through the gap, the defect's charge goes from +2 to 0, then −2. (+2/0) lies 0.74 eV above the valence-band top and 5.00 eV below the conduction-band bottom. It takes more than one electron at once (negative U), and there the charge +1 lies 0.30 eV higher. (0/−2) lies 1.12 eV above the valence-band top and 4.62 eV below the conduction-band bottom. It takes more than one electron at once (negative U), and there the charge −1 lies 0.11 eV higher.", "Counting from the valence-band top, the study from r²SCAN's energies, in HSE06's gap of 5.71 eV on r²SCAN's structure, has (+2/0) at 0.61 eV; (0/−1) unsettled at 0.74 eV; (−1/−2) at 1.23 eV. That study's energy at a charge of −1 isn't plain r²SCAN's, whose self-interaction tends to spread a carrier. The trapped hole's energy is taken from its orbital, as calculated in the same structure without that carrier.", "At a charge of −2, it has 7 O at 2.26 to 2.46 Å, where Zr had 7 O at 2.03 to 2.26 Å.", "The defect's own relaxation in HSE06 gained 0.09 eV at +2, 0.05 eV at +1, 0.06 eV at 0, 0.06 eV at −1 and 0.01 eV at −2. With self-interaction taken out, the study in r²SCAN traps a hole 1.23 eV from the valence-band top, at a charge of −1. Methods can differ by half an eV or more on such a carrier, even on one structure.", "The following capture's numbers are only for information, and aren't settled, since one of its two states isn't counted as stable. At a charge of 0 the defect can capture an electron from the conduction-band bottom, which frees 4.51 eV. The atoms then move, by 6.9 amu^½ Å in mass-weighted distance, and give 4.20 eV to phonons, so the emission peaks at 0.30 eV. Of that relaxation, 0.27 eV is the correction for the cell's size, mostly for the ions' polarisation beyond it. The motion and its forces are only those within the cell. By the forces that set off that motion, the phonons' mean energy is 58 meV, and so the Huang–Rhys factor is 73. That makes the band 1.16 eV wide at half its height in the cold, and 1.29 eV at 300 K. The two states' parabolas cross 0.01 eV up, which is the classical barrier to capture without light. Any error in HSE06's gap passes into these energies. This capture is at the level (0/−1), 1.23 eV above the valence-band top and 4.51 eV below the conduction-band bottom. That isn't among the levels above, since the state at a charge of −1 misses being stable by 0.11 eV where it comes nearest.", "In the study in r²SCAN, the last hole at a charge of +2 is bound hardly more deeply, if at all, than one that traps itself in the perfect crystal, which gains 0.58 eV with its self-interaction avoided. So it may belong or pass to the host, and that charge may not be stable. HSE06 often makes so wide a gap too narrow, by a few tenths of an eV or, in the widest, by over 2 eV, so levels may lie further from one edge or both than is given, and one just inside the true gap may be missed.", "The search didn't go past a charge of +2, at which two O are bonded to each other. Such a state can often take a further hole, so a higher charge may be stable.", "At a charge of +2, some of the holes are in a bond between the host's own O atoms. In HSE06 the lowest such bond that we found in the perfect crystal, calculated likewise, has its own level (+2/0) 0.65 eV above the valence-band top. To move two of the defect's holes into one far away would cost 0.18 eV at +2. The perfect crystal wasn't tried with several such bonds, which may attract each other, so a level at which a second one forms may still be the host's."], "on DD-RSH-CAM": ["Our DFT code then relaxed the perfect cell and six of the defect's structures in DD-RSH-CAM, on the same lattice. The perfect cell's atoms moved by up to 0.06 Å, which gained 0.25 eV, and the defect's structures were given the same moves beforehand. The valence-band top and the gap of 6.72 eV are DD-RSH-CAM's by our DFT code for the crystal's own cell, whose atoms were relaxed likewise, but on a k-mesh and with its symmetry kept. That widened the gap by 0.06 eV. DD-RSH-CAM's share of exact exchange falls from 100% at short range to 20% at long range, which is the inverse of the crystal's electronic permittivity, and is half way between at 0.3 Å. Where a band edge is made of d levels whose shell isn't full, DD-RSH-CAM's gap can be far too wide: by 1 to 3 eV in the monoxides from MnO to NiO (Liu et al., 2020, J. Phys.: Condens. Matter 32, 015502). In our tests it is 0.7 eV too wide in TiO₂, whose shell is empty, and in LiCoO₂, whose cobalt has no moment, it is 6.5 eV where HSE06 gives 4.2.", "At a charge of +2, some of the holes are in a bond between the host's own O atoms. In DD-RSH-CAM the lowest such bond that we found in the perfect crystal, calculated likewise, has its own level (+2/0) 1.34 eV above the valence-band top. The defect's state in DD-RSH-CAM lies only 0.06 eV lower than it would with such holes in such bonds far away, so they are taken as the host's, and that method counts no charge from +2 up. Whether a charge more positive than 0 is stable isn't known.", "At each structure's end our DFT code searched for a lower electronic state, with the net spin free. The atoms were held in that search, so it can miss a state that is lower only once they have moved. For the states that count it found none more than 0.03 eV lower.", "With r²SCAN, VASP also relaxed the states that are stable or nearly so in a larger supercell, of 192 atoms whose images lie 14.3 Å apart, and corrected them likewise. That changed their energies by +0.07 eV at +2, +0.03 eV at +1, −0.02 eV at 0, −0.01 eV at −1 and −0.06 eV at −2. DD-RSH-CAM wasn't run in that cell, and its energies at those charges are given the same changes. Any other charge takes the change of the nearest one that was repeated without a trapped carrier. Where its own hole is spread and not trapped, that state takes the change of the one without it.", "As the Fermi level rises through the gap, the defect's charge seems to go from +2 to 0, then −2. (+2/0) isn't settled, and came out 1.37 eV above the valence-band top and 5.35 eV below the conduction-band bottom. It takes more than one electron at once (negative U), and there the charge +1 lies 0.30 eV higher. (0/−2) lies 1.83 eV above the valence-band top and 4.89 eV below the conduction-band bottom. It takes more than one electron at once, but there the charge −1 lies 0.07 eV higher, so near that a negative U isn't shown.", "Counting from the valence-band top, the study from r²SCAN's energies, in HSE06's gap of 5.7 eV, has (+2/0) at 0.61 eV; (0/−1) unsettled at 0.74 eV; (−1/−2) at 1.23 eV. That puts (+2/0) 5.09 eV and (−1/−2) 4.48 eV below HSE06's conduction-band bottom. That study's energy at a charge of −1 isn't plain r²SCAN's, whose self-interaction tends to spread a carrier. The trapped hole's energy is taken from its orbital, as calculated in the same structure without that carrier.", "At a charge of −2, it has 7 O at 2.26 to 2.47 Å, where Zr had 7 O at 2.03 to 2.29 Å.", "The defect's own relaxation in DD-RSH-CAM gained 0.18 eV at +2, 0.12 eV at +1, 0.10 eV at 0, 0.04 eV at −1 and 0.03 eV at −2. With self-interaction taken out, the study in r²SCAN traps a hole 1.23 eV from the valence-band top, at a charge of −1. Methods can differ by half an eV or more on such a carrier, even on one structure.", "The following capture's numbers are only for information, and aren't settled, since one of its two states isn't counted as stable. At a charge of 0 the defect can capture an electron from the conduction-band bottom, which frees 4.82 eV. The atoms then move, by 6.9 amu^½ Å in mass-weighted distance, and give 4.39 eV to phonons, so the emission peaks at 0.43 eV. Of that relaxation, 0.26 eV is the correction for the cell's size, mostly for the ions' polarisation beyond it. The motion and its forces are only those within the cell. By the forces that set off that motion, the phonons' mean energy is 48 meV, and so the Huang–Rhys factor is 91. That makes the band 1.09 eV wide at half its height in the cold, and 1.27 eV at 300 K. The two states' parabolas cross 0.01 eV up, which is the classical barrier to capture without light. Any error in DD-RSH-CAM's gap passes into these energies. This capture is at the level (0/−1), 1.90 eV above the valence-band top and 4.82 eV below the conduction-band bottom. That isn't among the levels above, since the state at a charge of −1 misses being stable by 0.07 eV where it comes nearest."]}, "run_times": ["HSE06 single point, with a search for lower states, in our DFT code, 2 runs (96 atoms): 774 to 1,183 s each on 8 vCPUs (AMD EPYC, Intel Xeon).", "HSE06 relaxation, with a search for lower states, in our DFT code, 7 runs (96 atoms): 505 to 4,450 s each on 8 vCPUs (AMD EPYC, Intel Xeon).", "HSE06 band edges of the host in our DFT code (12 atoms): 17 s on 16 vCPUs (AMD EPYC).", "HSE06 relaxation of the host's own cell in our DFT code (12 atoms): 60 s on 8 vCPUs (Intel Xeon).", "HSE06 band edges of the host in our DFT code (12 atoms): 54 s on 8 vCPUs (Intel Xeon).", "DD-RSH-CAM single point, with a search for lower states, in our DFT code, 2 runs (96 atoms): 1,252 to 1,480 s each on 8 vCPUs (AMD EPYC, Intel Xeon).", "DD-RSH-CAM relaxation, with a search for lower states, in our DFT code, 7 runs (96 atoms): 1,147 to 8,122 s each on 8 vCPUs (AMD EPYC, Intel Xeon).", "DD-RSH-CAM band edges of the host in our DFT code (12 atoms): 31 s on 16 vCPUs (AMD EPYC).", "DD-RSH-CAM relaxation of the host's own cell in our DFT code (12 atoms): 119 s on 8 vCPUs (AMD EPYC).", "DD-RSH-CAM band edges of the host in our DFT code (12 atoms): 67 s on 8 vCPUs (AMD EPYC).", "HSE06 single point of a reference in our DFT code, 2 runs (1 to 2 atoms): 17 to 41 s each on 8 vCPUs (AMD EPYC).", "r²SCAN single point, with a search for lower states, in our DFT code, 5 runs (96 atoms): 56 to 404 s each on 8 vCPUs (AMD EPYC, Intel Xeon).", "r²SCAN single point of a reference in our DFT code, 2 runs (1 to 2 atoms): 3 to 8 s each on 8 vCPUs (AMD EPYC)."]}